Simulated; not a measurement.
{"material": "amorphous SiO₂/largely crystalline HfO₂ with an oxide layer of 50% Al and 50% Be, at 3.6×10¹⁴ cations/cm²", "family": "thinner and thicker dipole layers between amorphous silica and largely crystalline hafnia", "design": {"dopant": "Be", "codopant": "Al", "share": 50, "cations": 4}, "added_cations_1e14_per_cm2": {"Al": 1.81, "Be": 1.81}, "method": "Learned potentials made this structure. NEP89 quenched the two films, and PET-MAD relaxed them, and then, with every mass set to 25 u, melted the middle of the stack at 5000 K, held it at 3200 K for 4.5 ps, cooled it to 1400 K in 9 ps and then to 100 K, and relaxed it. r²SCAN at 500 eV (PAW, Γ point, dipole correction) then relaxed it for up to 12 steps, towards 0.12 eV/Å. Atoms tagged 0 stayed where the potentials put them, and those tagged 2 moved as one body. The undoped stacks' and crystalline oxides' values were calculated beforehand in the DFT code, with the same PAW files. A threshold shift is the vacuum step of a blank, which is the same stack with a layer of HfO₂, less this stack's. The blank's layer has as many cations as this one. What HSE06 adds to the blank is taken from a blank with eight. No cell was tested for whether bonds still join the silica to the hafnia.", "check_against_measurements": "At this dose the method failed its check. With La, Al and Y, mean shifts from the blank were 0.165 V off, where predicting no shift gives 0.166, though the three came out in the measured order. From the stack with no layer, which wasn't the check's zero, they were 0.05 V off. The measured values were interpolated or scaled from other doses, and the other elements and quantities are unchecked at this one. Measured with Al alone, in other stacks: +40 mV for each 10¹⁴/cm² (Suarez-Segovia et al., IEEE Electron Device Letters), and +0.12 V for 0.56 nm of its oxide (Zheng et al., IEEE Transactions on Electron Devices, 2022). No measured shift was compared for Be.", "limits": "There is no silicon channel, gate metal or fixed charge, and the layer was put at the interface by hand. The potentials have no explicit long-range electrostatics. PET-MAD's energies favour large dipoles more than r²SCAN's do, so it probably exaggerates differences between layers. The slab's free faces can set its gap. The melt's height is fixed by an assumed volume for each oxide, which the added thickness mostly repeats.", "note": "This is one small glass. Its step scatters from glass to glass by 0.6 to 1.2 V, depending on the layer, so only the mean of many is a prediction. A state's shares are as the DFT code divides it among the atoms, and another division would give other shares.", "zero_of_the_shifts": "The blank only adds HfO₂ to HfO₂, which should shift nothing, yet its vacuum step lies 0.21 ± 0.05 V from that of the stack with no layer, for an unknown cause. So the zero of these shifts is unsure by about that much, and those from the blank were mostly more negative than the measured ones.", "threshold_shift_of_all_cells_V": {"mean": 0.135, "standard_error": 0.071, "cells": 126, "mean_from_the_stack_with_no_layer": 0.341}, "r2SCAN": {"vacuum_step_hafnia_less_silica_eV": -2.22, "slab_gap_eV": 3.678, "highest_filled_state_shares": {"O": 0.94, "Si": 0.04, "Hf": 0.0, "Be": 0.02, "Al": 0.0}, "lowest_empty_state_shares": {"O": 0.4, "Si": 0.0, "Hf": 0.59, "Be": 0.0, "Al": 0.01}, "threshold_shift_V": 0.832, "largest_force_left_eV_per_angstrom": 0.075, "dopants": {"Al": {"effective_coordination_number": 3.97, "oxygen_bond_angstrom": 1.77, "share_of_its_oxygens_on_Si": 0.0, "share_of_its_oxygens_on_Hf": 1.0}, "Be": {"effective_coordination_number": 2.74, "oxygen_bond_angstrom": 1.543, "share_of_its_oxygens_on_Si": 0.8, "share_of_its_oxygens_on_Hf": 0.2}}, "Si_O_Si_bridges": 42, "oxygens_on_one_Si": 12, "O_O_bonds": 0}, "structure_from_the_learned_potentials": {"cell_angstrom": [10.5, 10.5, 27.0], "elements": "O O Si O Si O O O O O Si Si O O O O O O O Si O O Si O O O O O Si O O O O Si O Si O Si O O Si O O O Si O O O Si O Si Si Si Si Si O O O O O O O O O Si Si Si Si O Si O Si O O O Hf O O O O O O O Hf Hf O O O O O Hf Hf O O O O O O Hf Hf O O Hf O Hf O O Hf Hf O Hf Hf O O Hf O Hf O O Hf O O O O O O Hf O Hf O O Hf O O O Hf O Hf Hf O O Hf Hf O O O Be Be O O O Al Al", "tags": "111011001000011111000100110010101011101010011011010000000011000001111111212212121112222111212211112111111221122112221222212122221122111211222112111111111", "positions_angstrom": [[3.266, 6.264, 11.56], [10.406, 4.065, 9.435], [1.247, 0.674, 9.093], [2.556, 7.418, 8.552], [1.764, 2.457, 11.615], [5.437, 2.967, 15.922], [2.048, 0.667, 7.725], [3.734, 3.728, 5.791], [1.436, 9.655, 9.646], [0.396, 8.59, 7.507], [4.088, 7.032, 8.202], [5.14, 9.681, 6.672], [4.251, 5.845, 7.114], [4.429, 10.406, 11.344], [6.342, 8.939, 10.023], [1.958, 7.574, 16.887], [0.113, 7.501, 9.806], [8.923, 2.825, 14.176], [7.866, 5.01, 7.402], [4.957, 4.532, 6.476], [5.914, 10.472, 7.874], [8.18, 10.468, 9.216], [1.022, 4.642, 8.365], [4.654, 8.32, 7.412], [8.783, 2.153, 10.552], [9.648, 8.205, 12.336], [7.579, 8.41, 7.703], [7.849, 2.363, 8.142], [7.651, 3.307, 13.388], [9.134, 9.117, 5.63], [0.2, 2.696, 12.002], [1.551, 3.405, 7.453], [7.093, 4.381, 9.72], [1.189, 8.236, 8.855], [6.668, 2.014, 13.194], [9.958, 7.057, 11.228], [7.868, 10.454, 14.642], [7.139, 3.821, 8.222], [5.986, 5.646, 11.647], [9.204, 5.132, 5.259], [2.008, 5.397, 11.058], [6.347, 9.361, 5.597], [3.873, 10.435, 5.999], [2.149, 5.147, 9.454], [6.642, 0.496, 13.786], [7.524, 7.031, 5.516], [7.786, 7.557, 14.761], [10.291, 1.178, 8.654], [2.306, 0.413, 6.141], [1.895, 1.674, 10.227], [7.704, 5.474, 5.854], [7.001, 9.549, 8.697], [0.225, 5.644, 5.647], [2.143, 3.384, 5.911], [7.676, 8.526, 6.078], [5.615, 3.677, 7.693], [6.231, 4.824, 5.447], [2.024, 1.841, 5.408], [4.875, 6.699, 9.558], [8.121, 4.128, 12.071], [0.423, 7.21, 5.191], [0.58, 5.734, 7.241], [1.295, 9.807, 5.476], [1.266, 4.502, 5.082], [0.193, 8.676, 5.916], [4.787, 6.619, 11.181], [7.427, 5.18, 11.055], [8.766, 1.46, 9.145], [8.518, 6.36, 10.89], [5.415, 4.301, 14.944], [0.814, 2.248, 14.495], [5.663, 9.361, 11.4], [9.195, 6.788, 20.083], [2.326, 3.977, 11.812], [7.445, 9.541, 21.856], [5.698, 8.252, 21.477], [4.085, 2.806, 18.08], [2.199, 4.268, 19.893], [5.087, 0.458, 14.521], [3.949, 1.858, 21.915], [8.794, 8.211, 17.275], [7.434, 10.386, 18.238], [5.707, 7.967, 17.265], [9.201, 3.009, 21.481], [0.447, 0.424, 20.382], [5.703, 4.26, 19.896], [0.451, 1.858, 21.91], [2.541, 2.63, 16.176], [0.174, 7.661, 14.928], [2.676, 1.816, 12.802], [9.196, 8.253, 21.475], [3.574, 0.104, 13.078], [3.942, 9.542, 21.851], [7.446, 7.1, 21.903], [2.533, 5.168, 16.171], [0.309, 2.938, 17.384], [3.927, 5.44, 18.282], [2.533, 0.173, 15.96], [7.447, 5.669, 20.377], [5.796, 4.029, 17.835], [7.494, 3.008, 17.765], [0.729, 5.022, 14.477], [4.176, 1.396, 16.472], [9.09, 5.481, 16.371], [9.127, 8.845, 14.171], [3.944, 7.102, 21.903], [3.947, 4.298, 21.849], [2.325, 3.982, 17.829], [9.158, 4.062, 17.811], [0.442, 9.544, 21.847], [3.945, 5.671, 20.377], [0.748, 1.198, 16.243], [7.323, 5.535, 18.254], [7.451, 1.856, 21.918], [3.948, 0.424, 20.389], [0.449, 4.299, 21.844], [1.824, 8.866, 15.206], [5.701, 9.511, 19.898], [2.198, 6.791, 20.079], [5.701, 3.006, 21.483], [2.2, 1.538, 20.095], [5.528, 5.476, 16.138], [5.697, 6.785, 20.086], [3.692, 7.991, 15.066], [2.194, 9.514, 19.893], [9.199, 4.263, 19.893], [2.2, 3.01, 21.479], [5.7, 1.535, 20.102], [2.186, 3.796, 14.438], [0.009, 0.233, 17.967], [9.198, 1.539, 20.097], [7.448, 0.421, 20.39], [0.571, 5.347, 18.169], [0.027, 10.133, 15.203], [6.806, 4.432, 14.195], [2.196, 8.254, 21.472], [4.564, 0.117, 17.888], [3.887, 6.915, 16.641], [0.446, 5.673, 20.371], [7.452, 4.297, 21.851], [9.191, 9.514, 19.896], [7.529, 6.925, 16.59], [0.555, 6.121, 16.13], [0.447, 7.103, 21.899], [4.098, 4.337, 14.073], [5.03, 7.999, 11.981], [9.836, 3.223, 10.648], [10.213, 2.577, 13.506], [6.668, 9.96, 12.512], [0.62, 5.968, 11.678], [2.152, 9.39, 13.313], [9.08, 9.71, 18.086], [5.9, 9.512, 18.11]]}, "structure_after_r2SCAN": {"cell_angstrom": [10.5, 10.5, 27.0], "elements": "O O Si O Si O O O O O Si Si O O O O O O O Si O O Si O O O O O Si O O O O Si O Si O Si O O Si O O O Si O O O Si O Si Si Si Si Si O O O O O O O O O Si Si Si Si O Si O Si O O O Hf O O O O O O O Hf Hf O O O O O Hf Hf O O O O O O Hf Hf O O Hf O Hf O O Hf Hf O Hf Hf O O Hf O Hf O O Hf O O O O O O Hf O Hf O O Hf O O O Hf O Hf Hf O O Hf Hf O O O Be Be O O O Al Al", "tags": "111011001000011111000100110010101011101010011011010000000011000001111111212212121112222111212211112111111221122112221222212122221122111211222112111111111", "positions_angstrom": [[3.329, 6.195, 11.584], [10.431, 4.059, 9.46], [1.232, 0.649, 9.074], [2.556, 7.418, 8.552], [1.85, 2.4, 11.567], [5.759, 2.642, 15.881], [2.048, 0.667, 7.725], [3.734, 3.728, 5.791], [1.41, 9.644, 9.659], [0.396, 8.59, 7.507], [4.088, 7.032, 8.202], [5.14, 9.681, 6.672], [4.251, 5.845, 7.114], [4.584, 10.398, 11.347], [6.355, 8.843, 9.971], [2.257, 7.264, 16.857], [0.151, 7.441, 9.794], [9.103, 2.692, 14.144], [7.866, 5.01, 7.402], [4.957, 4.532, 6.476], [5.914, 10.472, 7.874], [8.148, 10.48, 9.258], [1.022, 4.642, 8.365], [4.654, 8.32, 7.412], [8.857, 2.117, 10.567], [9.825, 8.113, 12.349], [7.579, 8.41, 7.703], [7.849, 2.363, 8.142], [7.864, 3.153, 13.3], [9.134, 9.117, 5.63], [0.317, 2.613, 12.04], [1.551, 3.405, 7.453], [7.13, 4.36, 9.726], [1.189, 8.236, 8.855], [6.914, 1.828, 13.119], [10.044, 6.969, 11.215], [8.107, 10.219, 14.563], [7.139, 3.821, 8.222], [6.056, 5.603, 11.657], [9.204, 5.132, 5.259], [2.084, 5.333, 11.042], [6.347, 9.361, 5.597], [3.873, 10.435, 5.999], [2.179, 5.135, 9.431], [6.896, 0.308, 13.707], [7.524, 7.031, 5.516], [8.073, 7.262, 14.762], [10.279, 1.15, 8.626], [2.306, 0.413, 6.141], [1.941, 1.628, 10.184], [7.704, 5.474, 5.854], [7.001, 9.549, 8.697], [0.225, 5.644, 5.647], [2.143, 3.384, 5.911], [7.676, 8.526, 6.078], [5.615, 3.677, 7.693], [6.231, 4.824, 5.447], [2.024, 1.841, 5.408], [4.88, 6.658, 9.554], [8.27, 4.064, 12.014], [0.423, 7.21, 5.191], [0.58, 5.734, 7.241], [1.295, 9.807, 5.476], [1.266, 4.502, 5.082], [0.193, 8.676, 5.916], [4.84, 6.56, 11.176], [7.498, 5.139, 11.062], [8.768, 1.456, 9.147], [8.574, 6.333, 10.915], [5.656, 3.983, 14.919], [0.966, 1.922, 14.547], [5.758, 9.275, 11.371], [9.542, 6.359, 20.046], [2.449, 3.894, 11.732], [7.792, 9.111, 21.82], [6.045, 7.822, 21.44], [4.408, 2.433, 18.036], [2.546, 3.839, 19.856], [5.338, 0.271, 14.466], [4.296, 1.429, 21.878], [9.168, 7.808, 17.234], [7.795, 9.972, 18.201], [6.028, 7.598, 17.235], [9.548, 2.58, 21.444], [0.794, -0.005, 20.345], [6.05, 3.83, 19.859], [0.798, 1.429, 21.873], [2.85, 2.273, 16.126], [0.508, 7.343, 14.837], [2.766, 1.752, 12.771], [9.543, 7.823, 21.438], [3.754, 0.07, 13.071], [4.289, 9.113, 21.814], [7.793, 6.671, 21.866], [2.806, 4.835, 16.15], [0.64, 2.556, 17.41], [4.251, 5.054, 18.249], [2.874, -0.18, 15.901], [7.794, 5.24, 20.34], [6.118, 3.664, 17.792], [7.823, 2.64, 17.697], [0.984, 4.683, 14.463], [4.5, 1.054, 16.442], [9.402, 5.126, 16.341], [9.392, 8.594, 14.216], [4.291, 6.673, 21.866], [4.294, 3.868, 21.812], [2.628, 3.624, 17.783], [9.478, 3.691, 17.766], [0.79, 9.114, 21.81], [4.292, 5.242, 20.34], [1.081, 0.828, 16.253], [7.652, 5.147, 18.22], [7.798, 1.427, 21.881], [4.294, -0.005, 20.352], [0.796, 3.87, 21.807], [2.171, 8.507, 15.118], [6.048, 9.081, 19.861], [2.545, 6.361, 20.042], [6.048, 2.577, 21.446], [2.547, 1.109, 20.058], [5.784, 5.131, 16.129], [6.044, 6.355, 20.05], [3.964, 7.534, 14.99], [2.541, 9.085, 19.856], [9.546, 3.834, 19.856], [2.547, 2.581, 21.442], [6.047, 1.106, 20.064], [2.418, 3.438, 14.408], [0.376, -0.164, 17.992], [9.545, 1.11, 20.06], [7.796, -0.008, 20.353], [0.893, 4.98, 18.137], [0.302, 9.789, 15.262], [7.001, 4.242, 14.131], [2.543, 7.825, 21.435], [4.913, -0.256, 17.841], [4.168, 6.565, 16.631], [0.793, 5.244, 20.334], [7.798, 3.867, 21.814], [9.538, 9.084, 19.859], [7.845, 6.56, 16.555], [0.837, 5.818, 16.088], [0.794, 6.674, 21.862], [4.334, 3.949, 14.058], [5.079, 7.949, 11.967], [9.874, 3.221, 10.679], [10.404, 2.386, 13.548], [6.846, 9.803, 12.43], [0.69, 5.874, 11.67], [2.474, 9.218, 13.28], [9.448, 9.305, 18.058], [6.241, 9.138, 18.07]]}, "run_times": ["melt and quench of 2 cells with the learned potential PET-MAD, 64 runs (153 atoms): 2,022 to 5,559 s each on 4 vCPUs (AMD EPYC, Intel Xeon).", "r²SCAN relaxation, 128 runs (153 atoms): 87 to 717 s each on 16 vCPUs (AMD EPYC, Intel Xeon).", "HSE06 single point, 4 runs (153 atoms): 352 to 826 s each on 16 vCPUs (AMD EPYC, Intel Xeon)."]}